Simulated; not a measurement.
{"formula": "MoCr2Si6", "space_group": "C222", "property": "band gap", "method": {"name": "HSE06, without phonons or spin–orbit coupling, but for the values that name the coupling", "program": "dft", "known_error": "In our tests on eight compounds of Cr, Fe, Co or Ni without moments, HSE06's gap was always wider than the measured one, by 0.5 to 2.3 eV, about as much as it lay above plain r²SCAN's."}, "notes": ["Coordinates of k are in the reciprocal axes of the conventional cell.", "The remaining notes are on the crystal's structure and ground state.", "r²SCAN puts the magnetic metals Cr, Fe and Co too low in energy beside many of their compounds, so one that has been made can seem unstable, most of all where that element is among its competing phases."], "structure": {"cell": {"a": 4.468, "b": 7.693, "c": 6.399}, "sites": [["Mo", "2a", 0, 0, 0], ["Cr", "4k", 0.25, 0.25, 0.6649], ["Si", "4g", 0, 0.3335, 0], ["Si", "8l", 0.2442, 0.4154, 0.3392]], "relaxed_in": "r²SCAN", "starting_structure": "a calculated one from the Alexandria database"}, "values": {"band_gap_eV": 1.11, "gap_type": "indirect", "valence_top_at": "zone-boundary point k = (0.5, 0.5, 0.5)", "conduction_bottom_at": "zone-boundary point k = (0.5, 0.5, 0)", "least_direct_gap_eV": 1.34, "least_direct_gap_at": "zone-boundary point k = (0.5, 0.5, 0.5)", "band_gap_with_spin_orbit_eV": 1.1}, "ground_state": {"method": "r²SCAN", "program": "dft", "energy_above_hull_meV_per_atom": 48, "band_gap_eV": 0.43, "magnetic_order": "none"}, "notes_on_the_results": {"notes": ["The gap with spin–orbit coupling is HSE06's, less the 0.01 eV that the coupling takes from the gap in r²SCAN on this structure."]}, "run_times": {"this_property": ["HSE06 single point with band energies (9 atoms, 180 k-points, bands at 4 k-points): 35 s on 16 vCPUs (AMD EPYC).", "r²SCAN+SOC single point with band energies (9 atoms, 144 k-points, with a search for the band edges over many further k-points): 21 s on 16 vCPUs (AMD EPYC).", "Together these used 15 vCPU-minutes.", "Of these, the runs added for a study of the band edges with spin–orbit coupling (methods run: r²SCAN+SOC) used 5.6 vCPU-minutes.", "A calculation may also rest on runs that weren't added for it."]}}